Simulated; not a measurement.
{"formula": "C9H10AsNO4", "space_group": "P-1", "property": "orbital make-up of the electronic states", "method": {"name": "r²SCAN+rVV10, with Löwdin's projections of the states", "program": "our DFT code", "known_error": "In our tests on 61 crystals, our DFT code and VASP agreed within 0.05 eV on a centre and 1 point on a share nine times in ten, but another choice of orbitals often changes a share by 10 to 60% of itself, and typically moves a centre by 0.1 eV, or by 0.3 for an early metal's d and 0.7 for a metal's p."}, "notes": ["Our DFT code projects the states on free atoms' orbitals, made orthogonal by Löwdin's method, and our own script averages over energy, so counts and shares are approximate.", "A shell's centre is the mean energy of the middle 80% of its filled states, over all its element's atoms, and its marks are the means around their 10% and 90% points. Its count includes its share of the bonds, so a formally empty shell has one too.", "Energies are from the valence-band top, and states are counted down to −12 eV, or −17 for As 4s. A shell may have gaps between its marks, so its centre is a mean and needn't be a level. Weight in a distant band can pull a mark far out, and the centre too.", "The shares of the highest filled and the lowest empty state are means over any states that are degenerate with them. Those within 0.3 eV can differ, since a flatter band nearby can outweigh that state.", "The rest of the states lies in shells that aren't named, such as most elements' outer s, or in no orbital, as between the atoms.", "The remaining notes are on the crystal's structure and ground state.", "In a crystal of molecules, the gap in r²SCAN+rVV10 was typically 35 to 45% narrower than by G₀W₀ in our tests."], "caution": "Some of these results are doubtful; see the notes after them.", "values": {"filled_shells": {"C 2p": {"electrons_per_atom": 2.8, "centre_eV": -4.62, "lower_mark_eV": -9.4, "upper_mark_eV": -0.9}, "H 1s": {"electrons_per_atom": 0.6, "centre_eV": -5.99, "lower_mark_eV": -9.8, "upper_mark_eV": -3.2}, "As 4s": {"electrons_per_atom": 0.7, "centre_eV": -10.17, "lower_mark_eV": -12.4, "upper_mark_eV": -6.3}, "As 4p": {"electrons_per_atom": 1.5, "centre_eV": -5.62, "lower_mark_eV": -8.5, "upper_mark_eV": -3.2}, "O 2p": {"electrons_per_atom": 4.9, "centre_eV": -3.44, "lower_mark_eV": -7.5, "upper_mark_eV": -1.2}, "N 2p": {"electrons_per_atom": 3.7, "centre_eV": -5.86, "lower_mark_eV": -10.6, "upper_mark_eV": -0.7}}, "shares_within_0.3_eV_of_the_valence_band_top_percent": {"C 2p": 70, "N 2p": 21, "O 2p": 8, "the rest": 1}, "shares_within_0.3_eV_of_the_conduction_band_bottom_percent": {"C 2p": 80, "O 2p": 11, "N 2p": 3, "As 4p": 1, "the rest": 4}, "shares_of_the_highest_filled_state_percent": {"C 2p": 66, "N 2p": 25, "O 2p": 9, "the rest": 1}, "shares_of_the_lowest_empty_state_percent": {"C 2p": 79, "O 2p": 12, "N 2p": 2, "As 4p": 2, "the rest": 4}}, "structure": {"cell": {"a": 7.976, "b": 8.021, "c": 8.256, "alpha": 96.97, "beta": 100.37, "gamma": 108.9}, "sites": [["C", "2i", 0.0108, 0.1678, 0.3573], ["C", "2i", 0.0293, 0.0011, 0.744], ["C", "2i", 0.0971, 0.8239, 0.0742], ["C", "2i", 0.1166, 0.794, 0.5648], ["C", "2i", 0.2029, 0.1302, 0.7648], ["C", "2i", 0.2727, 0.8397, 0.0318], ["C", "2i", 0.2878, 0.9235, 0.586], ["C", "2i", 0.2926, 0.709, 0.93], ["C", "2i", 0.3289, 0.0908, 0.6853], ["H", "2i", 0.0823, 0.6643, 0.4857], ["H", "2i", 0.1355, 0.4615, 0.1611], ["H", "2i", 0.1797, 0.585, 0.8735], ["H", "2i", 0.2323, 0.0685, 0.2255], ["H", "2i", 0.2359, 0.2615, 0.8391], ["H", "2i", 0.3866, 0.8916, 0.5259], ["H", "2i", 0.3871, 0.9629, 0.0894], ["H", "2i", 0.4122, 0.5676, 0.6213], ["H", "2i", 0.423, 0.7218, 0.9011], ["H", "2i", 0.461, 0.1948, 0.7016], ["As", "2i", 0.2345, 0.3604, 0.3872], ["O", "2i", 0.0457, 0.3064, 0.9849], ["O", "2i", 0.1993, 0.5231, 0.2788], ["O", "2i", 0.2856, 0.4698, 0.5905], ["O", "2i", 0.3956, 0.2912, 0.3336], ["N", "2i", 0.107, 0.9682, 0.1857]], "relaxed_in": "r²SCAN+rVV10", "starting_structure": "a measured one from the Crystallography Open Database"}, "ground_state": {"method": "r²SCAN+rVV10", "program": "our DFT code", "energy_above_hull_meV_per_atom": 225, "magnetic_order": "none"}, "notes_on_the_results": {"notes": ["What a shell has below the lowest energy that is counted, as in the 2s bands of N, O and F, is left out, so its count can be short. That limit may run through a band here, so the marks and centres of N 2p may depend on it.", "The remaining notes are on the crystal's structure and ground state.", "Its volume ends 8% smaller than in the measured structure from which it began. The calculation leaves out thermal and zero-point expansion."]}, "run_times": {"this_property": ["Our DFT code, r²SCAN+rVV10 single point with density of states (50 atoms, 4×4×4 k-mesh, 448-point k-mesh for the density of states): 83 s on 16 vCPUs (AMD EPYC)."]}}